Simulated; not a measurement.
{"formula": "Cs2RuO4", "space_group": "Pnma", "property": "relaxed structure and formation energy", "method": {"name": "r²SCAN", "program": "dft", "known_error": "On oxides and halides in our tests, it missed measured formation enthalpies by 0.07 eV per atom and volumes by 1% on average. Its competing phases and elements may have used one too. Put on one zero, their energies agreed within 0.13 meV per atom in nine of ten, but about one magnetic run in fifty ended in another state."}, "notes": ["A learned potential took the relaxation's first steps, and DFT finished it. No distortion of lower symmetry was looked for, except any that an order of spins or orbitals brings, so the crystal may be unstable against one.", "The hull is built from a list of measured and predicted phases of these elements, in the same method. Most of those were relaxed by a learned potential and then loosely by DFT, which in a few left the potential's cell as it was.", "In our tests the cohesive energies of 22 transition metals missed by 0.4 eV per atom on average, and a compound carries its elements' errors in proportion.", "A label such as Cs1 counts that element's sites, in the structure's order.", "The formation energy is relative to bcc Cs, hcp Ru and O₂ molecules.", "Our list of phases has no other structure of this formula, so none was compared.", "Its gap is called direct or indirect in the zone of the magnetic cell, which is twice as large as the crystal's primitive cell and folds its bands.", "The calculation leaves out spin–orbit coupling, which is strong on Ru, and can change or remove the moments, and with them the order and any gap.", "r²SCAN can choose the wrong magnetic order, or give one to a crystal that really has none."], "caution": "Some of these results are doubtful; see the notes after them.", "values": {"formation_energy_eV_per_atom": -1.501, "energy_above_hull_meV_per_atom": 0, "cohesive_energy_eV_per_atom": 4.22, "band_gap_eV": 1.38, "gap_is_direct": false, "least_direct_gap_eV": 1.39, "density_g_per_cm3": 4.51, "volume_Å3_per_atom": 22.64, "magnetic_order": "antiferromagnetic", "kind_of_order_is_decided_in_this_method": true, "net_moment_μB_per_formula_unit": 0.0, "dimensions_of_bonding": 3, "is_polar": false, "nearest_neighbours_Å": {"Ru–O": 1.76, "Cs–O": 3.02}, "neighbours": {"Cs1": "9 O at 3.05 to 3.52 Å", "Cs2": "10 O at 3.02 to 3.59 Å [1 more O at 4.01 Å]", "Ru": "4 O (1 at 1.76, 2 at 1.77 and 1 at 1.78 Å) [RuO₄ tetrahedron]", "O1": "1 Ru at 1.78 Å and 5 Cs at 3.06 to 3.59 Å", "O2": "1 Ru at 1.76 Å and 4 Cs (1 at 3.02, 1 at 3.30 and 2 at 3.52 Å)", "O3": "1 Ru at 1.77 Å and 5 Cs at 3.05 to 3.58 Å"}, "shortest_distances_of_other_pairs_Å": {"Cs–Ru": 3.75}, "lowest_mixture_of_other_formulas": [{"formula": "Cs6Ru2O9", "space_group": "Pna2_1", "share_of_atoms": 0.54, "formation_energy_eV_per_atom": -1.492, "structure_is_by_analogy": true}, {"formula": "Cs3Ru2O8", "space_group": "R-3m", "share_of_atoms": 0.413, "formation_energy_eV_per_atom": -1.402, "structure_is_from": "Alexandria"}, {"formula": "RuO2", "space_group": "P4_2/mnm", "share_of_atoms": 0.048, "formation_energy_eV_per_atom": -1.193, "structure_is_from": "the Materials Project"}], "energy_above_that_mixture_meV_per_atom": -60}, "structure": {"cell": {"a": 8.529, "b": 6.462, "c": 11.503}, "sites": [["Cs", "4c", 0.0105, 0.25, 0.2033], ["Cs", "4c", 0.3351, 0.25, 0.914], ["Ru", "4c", 0.2749, 0.25, 0.5787], ["O", "4c", 0.2029, 0.25, 0.4334], ["O", "4c", 0.4815, 0.25, 0.5826], ["O", "8d", 0.1986, 0.0261, 0.6477]], "relaxed_in": "r²SCAN", "before_relaxation": {"source": "a calculated one from the Materials Project", "space_group": "Pnma", "cell": {"a": 8.513, "b": 6.471, "c": 11.49}, "sites": [["Cs", "4c", 0.0087, 0.25, 0.2038], ["Cs", "4c", 0.337, 0.25, 0.9154], ["Ru", "4c", 0.2762, 0.25, 0.5791], ["O", "4c", 0.2002, 0.25, 0.4343], ["O", "4c", 0.4838, 0.25, 0.5804], ["O", "8d", 0.2008, 0.0261, 0.6493]]}}, "notes_on_the_results": {"notes": ["The relaxed crystal is itself among the listed phases, one from the Materials Project, and the Materials Project or the COD lists a sample in its space group.", "Without a U, the gap in r²SCAN of a compound with moments on an open d shell can be several times too narrow."]}, "run_times": {"relaxation_and_ground_state": ["The learned potential PET-MAD, first guess at the structure, which DFT may not use (28 atoms): 20 s on 4 vCPUs (AMD EPYC).", "r²SCAN single point, 7 runs (28 atoms): from 16 s (18 k-points, light settings) to 53 s (18 k-points, spin-polarised, light settings) on 4 vCPUs, summing to 4.3 min.", "r²SCAN single point, 10 runs (spin-polarised): from 9 s (28 atoms, 18 k-points, light settings) to 57 s (28 atoms, 72 k-points) on 16 vCPUs (AMD EPYC), summing to 3.6 min.", "r²SCAN relaxation (28 atoms, 18 k-points, spin-polarised, 5 steps): 12 s on 16 vCPUs (AMD EPYC).", "r²SCAN single point with band energies, 2 runs (56 atoms, 36 k-points, spin-polarised): 1.8 min (bands at 58 k-points) and 2.0 min (bands at 38 k-points) on 16 vCPUs (Intel Xeon).", "Together these used 2.3 vCPU-hours."]}}